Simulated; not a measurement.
{"material": "amorphous SiO₂/largely crystalline HfO₂ with an oxide layer of 75% Sm and 25% Rb", "family": "dipole layers between amorphous silica and largely crystalline hafnia", "design": {"dopant": "Rb", "codopant": "Sm", "share": 75}, "added_cations_1e14_per_cm2": {"Rb": 1.81, "Sm": 5.44}, "method": "Learned potentials made this structure. NEP89 quenched the two films, and PET-MAD relaxed them, and then, with every mass set to 25 u, melted the middle of the stack at 5000 K, held it at 3200 K for 4.5 ps, cooled it to 1400 K in 9 ps and then to 100 K, and relaxed it. r²SCAN in our DFT code at 500 eV (PAW, Γ point, dipole correction) then relaxed it for up to 12 steps, towards 0.12 eV/Å. Atoms tagged 0 stayed where the potentials put them, and those tagged 2 moved as one body. The undoped stacks' and crystalline oxides' values were calculated beforehand in our DFT code, with the same PAW files. A threshold shift is the vacuum step of a blank, which is the same stack with a layer of HfO₂, less this stack's. The learned potential is poor for open 4f shells, so it melted Y in place of Sm, and only the DFT relaxation tells the two apart. There Sm is trivalent, with its 4f electrons held in the core, so their levels are left out of the gap.", "check_against_measurements": "This method missed its check: for six elements, differences between mean shifts were 0.32 V off, where 0.25 was allowed and predicting no change gives 0.44. That supports a large change's direction, and not its size. The other quantities are unchecked. No measured shift was compared for Rb. No measured shift was compared for Sm.", "limits": "There is no silicon channel, gate metal or fixed charge, and the layer was put at the interface by hand. The potentials have no explicit long-range electrostatics. PET-MAD's energies favour large dipoles more than r²SCAN's do, so it probably exaggerates differences between layers. The slab's free faces can set its gap. The melt's height is fixed by an assumed volume for each oxide, which the added thickness mostly repeats.", "note": "This is one small glass. Its step scatters from glass to glass by 0.6 to 1.2 V, depending on the layer, so only the mean of many is a prediction. A state's shares are as our DFT code divides it among the atoms, and another division would give other shares.", "caution": "Some of these results are doubtful; see the notes after them.", "zero_of_the_shifts": "The blank only adds HfO₂ to HfO₂, which should shift nothing, yet its vacuum step lies 0.26 ± 0.05 V from that of the stack with no layer, for an unknown cause. So the zero of these shifts is unsure by about that much, and those from the blank were mostly more negative than the measured ones.", "threshold_shift_of_all_cells_V": {"mean": -0.799, "standard_error": 0.088, "cells": 126, "mean_from_the_stack_with_no_layer": -0.53}, "r2SCAN": {"vacuum_step_hafnia_less_silica_eV": -1.422, "slab_gap_eV": 3.891, "highest_filled_state_shares": {"Si": 0.0, "O": 0.93, "Hf": 0.02, "Sm": 0.05, "Rb": 0.0}, "lowest_empty_state_shares": {"Si": 0.0, "O": 0.41, "Hf": 0.58, "Sm": 0.01, "Rb": 0.0}, "threshold_shift_V": 0.026, "largest_force_left_eV_per_angstrom": 0.114, "dopants": {"Rb": {"effective_coordination_number": 6.22, "oxygen_bond_angstrom": 2.903, "share_of_its_oxygens_on_Si": 0.67, "share_of_its_oxygens_on_Hf": 0.33}, "Sm": {"effective_coordination_number": 5.14, "oxygen_bond_angstrom": 2.321, "share_of_its_oxygens_on_Si": 0.3, "share_of_its_oxygens_on_Hf": 0.74}}, "Si_O_Si_bridges": 44, "oxygens_on_one_Si": 8, "O_O_bonds": 0}, "structure_from_the_learned_potentials": {"cell_angstrom": [10.5, 10.5, 29.0], "elements": "Si O O Si O O O O O O O O O O Si O O O O Si O Si O Si O O O Si O O Si O Si Si O O O O O Si O O Si Si Si Si Si O O O O O O Si Si O O O Si Si Si Si O O O O O O Si Si O O O O Hf O O Hf Hf O O Hf O O O O O Hf Hf O O Hf Hf O O Hf O O O O O Hf O O O Hf Hf Hf O O Hf O O O Hf O O O O O O O O Hf O Hf Hf Hf Hf O O O O O O O O Hf Hf Hf Hf O O O Sm O Sm O Rb O O Rb Sm Sm O O O O O Sm O Sm", "tags": "100111110011010010000000101011011001100100010100000110010011110011111001221221222221111112221121211121212221121212221122112211212111221212221111111111111111111111", "positions_angstrom": [[5.209, 5.231, 9.698], [6.033, 1.217, 6.097], [3.886, 8.082, 8.413], [4.45, 7.102, 11.867], [3.331, 2.464, 12.531], [0.167, 6.664, 11.557], [10.316, 0.294, 9.592], [6.516, 4.367, 10.168], [4.447, 2.524, 7.824], [1.002, 2.716, 5.061], [4.513, 6.003, 13.052], [7.679, 2.206, 11.05], [8.086, 0.843, 7.783], [1.426, 7.844, 9.503], [3.244, 1.565, 8.354], [6.092, 9.52, 7.63], [2.795, 7.27, 11.645], [9.304, 9.105, 7.832], [6.905, 5.936, 5.826], [1.547, 9.244, 5.664], [5.449, 5.414, 8.076], [9.769, 4.477, 8.293], [0.288, 3.91, 7.193], [2.596, 6.413, 5.787], [6.517, 0.133, 12.148], [10.462, 9.365, 5.385], [7.921, 10.152, 10.023], [6.982, 0.121, 6.8], [4.986, 8.643, 16.07], [3.855, 4.608, 10.268], [2.14, 1.703, 5.675], [0.924, 4.219, 11.941], [6.596, 8.805, 16.046], [4.805, 9.402, 8.601], [7.857, 9.764, 5.731], [8.788, 3.395, 9.028], [7.181, 7.388, 15.398], [8.753, 5.523, 7.603], [1.642, 5.239, 5.189], [2.868, 1.393, 11.477], [5.622, 3.816, 5.925], [9.032, 7.354, 5.768], [8.516, 5.862, 6.039], [7.814, 0.633, 11.319], [4.952, 2.414, 6.273], [0.152, 0.091, 11.188], [9.152, 8.893, 6.197], [4.192, 6.049, 5.768], [2.104, 0.169, 5.123], [2.278, 7.878, 5.082], [9.487, 4.816, 5.178], [2.924, 1.817, 9.904], [0.702, 9.12, 11.611], [5.515, 5.344, 6.44], [2.284, 7.912, 8.165], [5.338, 9.513, 10.094], [2.138, 6.531, 7.342], [2.01, 1.713, 7.311], [8.949, 10.369, 8.778], [1.316, 7.71, 11.092], [10.406, 5.094, 11.109], [7.928, 3.666, 10.388], [3.814, 0.082, 8.191], [1.738, 9.137, 7.268], [0.142, 5.12, 9.495], [9.272, 0.382, 12.049], [7.21, 10.12, 15.419], [3.747, 0.064, 11.781], [5.177, 9.854, 11.65], [0.465, 4.179, 5.603], [3.65, 2.209, 5.326], [5.093, 8.463, 12.468], [7.297, 10.114, 23.873], [2.049, 3.103, 23.89], [9.939, 8.477, 19.642], [2.049, 10.108, 23.878], [4.492, 6.6, 23.939], [0.88, 9.073, 16.219], [5.921, 3.104, 22.399], [9.736, 3.107, 23.936], [7.296, 3.111, 23.866], [0.676, 10.109, 22.407], [9.738, 6.611, 23.93], [4.45, 4.398, 18.677], [0.81, 7.111, 20.222], [5.855, 10.197, 20.341], [4.647, 8.391, 18.801], [2.706, 4.396, 19.891], [10.378, 3.244, 18.032], [2.048, 6.611, 23.889], [4.492, 3.098, 23.934], [0.678, 3.11, 22.415], [2.634, 8.371, 19.873], [6.2, 2.88, 20.309], [10.061, 4.858, 22.121], [5.07, 1.348, 19.413], [2.085, 8.356, 21.927], [9.9, 8.664, 17.658], [3.302, 10.438, 19.406], [4.535, 1.185, 17.461], [7.333, 8.358, 21.922], [3.782, 9.794, 17.267], [10.06, 8.36, 22.115], [0.971, 3.164, 20.271], [2.088, 4.861, 21.934], [8.591, 8.359, 23.504], [3.341, 1.351, 23.512], [6.772, 8.496, 19.644], [7.13, 8.753, 17.63], [7.335, 4.866, 21.918], [8.26, 1.503, 19.943], [4.492, 10.101, 23.937], [3.268, 6.422, 19.853], [9.738, 10.109, 23.93], [8.588, 1.358, 23.501], [7.332, 1.359, 21.915], [8.455, 9.812, 20.012], [3.524, 6.277, 16.677], [10.06, 1.362, 22.117], [4.805, 1.352, 22.115], [0.719, 7.289, 15.41], [2.092, 8.593, 17.946], [4.81, 4.855, 22.124], [3.34, 8.35, 23.512], [10.008, 1.248, 18.957], [4.666, 6.373, 18.332], [8.588, 4.858, 23.504], [1.476, 5.701, 16.418], [5.922, 10.104, 22.404], [3.425, 2.483, 19.899], [10.06, 5.219, 17.118], [9.411, 2.481, 16.568], [2.085, 1.363, 21.927], [4.808, 8.352, 22.121], [8.796, 3.464, 19.387], [7.298, 6.61, 23.883], [1.804, 4.553, 18.132], [0.679, 6.609, 22.412], [5.927, 6.605, 22.409], [3.344, 4.852, 23.517], [1.667, 1.281, 19.617], [5.992, 6.663, 20.262], [7.057, 1.219, 18.47], [0.92, 9.88, 20.286], [8.55, 6.805, 17.141], [4.992, 4.049, 15.497], [3.016, 4.472, 12.248], [6.528, 5.888, 17.657], [0.367, 2.226, 14.208], [8.448, 7.1, 19.384], [8.85, 4.621, 11.356], [8.903, 8.389, 13.438], [5.221, 6.022, 15.18], [3.558, 3.224, 16.787], [1.278, 1.089, 11.714], [2.022, 4.247, 15.326], [5.277, 6.681, 10.532], [1.643, 1.997, 17.771], [10.102, 10.243, 15.411], [8.64, 0.498, 16.83], [2.529, 10.111, 15.835], [7.111, 4.791, 19.618]]}, "structure_after_r2SCAN": {"cell_angstrom": [10.5, 10.5, 29.0], "elements": "Si O O Si O O O O O O O O O O Si O O O O Si O Si O Si O O O Si O O Si O Si Si O O O O O Si O O Si Si Si Si Si O O O O O O Si Si O O O Si Si Si Si O O O O O O Si Si O O O O Hf O O Hf Hf O O Hf O O O O O Hf Hf O O Hf Hf O O Hf O O O O O Hf O O O Hf Hf Hf O O Hf O O O Hf O O O O O O O O Hf O Hf Hf Hf Hf O O O O O O O O Hf Hf Hf Hf O O O Sm O Sm O Rb O O Rb Sm Sm O O O O O Sm O Sm", "tags": "100111110011010010000000101011011001100100010100000110010011110011111001221221222221111112221121211121212221121212221122112211212111221212221111111111111111111111", "positions_angstrom": [[5.178, 5.225, 9.702], [6.033, 1.217, 6.097], [3.886, 8.082, 8.413], [4.456, 7.101, 11.815], [3.38, 2.351, 12.556], [0.221, 6.625, 11.57], [10.315, 0.311, 9.575], [6.494, 4.364, 10.157], [4.447, 2.524, 7.824], [1.002, 2.716, 5.061], [4.567, 5.996, 12.981], [7.674, 2.222, 11.033], [8.086, 0.843, 7.783], [1.421, 7.84, 9.497], [3.244, 1.565, 8.354], [6.092, 9.52, 7.63], [2.808, 7.336, 11.65], [9.304, 9.105, 7.832], [6.905, 5.936, 5.826], [1.547, 9.244, 5.664], [5.449, 5.414, 8.076], [9.769, 4.477, 8.293], [0.288, 3.91, 7.193], [2.596, 6.413, 5.787], [6.497, 0.164, 12.126], [10.462, 9.365, 5.385], [7.929, 10.15, 10.025], [6.982, 0.121, 6.8], [5.15, 8.466, 15.978], [3.845, 4.624, 10.339], [2.14, 1.703, 5.675], [0.838, 4.121, 11.938], [6.746, 8.724, 15.902], [4.805, 9.402, 8.601], [7.857, 9.764, 5.731], [8.785, 3.394, 9.018], [7.402, 7.359, 15.221], [8.753, 5.523, 7.603], [1.642, 5.239, 5.189], [2.874, 1.343, 11.461], [5.622, 3.816, 5.925], [9.032, 7.354, 5.768], [8.516, 5.862, 6.039], [7.804, 0.653, 11.306], [4.952, 2.414, 6.273], [0.14, 0.093, 11.167], [9.152, 8.893, 6.197], [4.192, 6.049, 5.768], [2.104, 0.169, 5.123], [2.278, 7.878, 5.082], [9.487, 4.816, 5.178], [2.93, 1.815, 9.903], [0.656, 9.107, 11.579], [5.515, 5.344, 6.44], [2.284, 7.912, 8.165], [5.373, 9.513, 10.078], [2.138, 6.531, 7.342], [2.01, 1.713, 7.311], [8.948, 10.37, 8.776], [1.325, 7.711, 11.084], [10.399, 5.07, 11.1], [7.912, 3.681, 10.366], [3.814, 0.082, 8.191], [1.738, 9.137, 7.268], [0.148, 5.114, 9.49], [9.268, 0.407, 12.031], [7.287, 10.052, 15.242], [3.716, -0.017, 11.717], [5.182, 9.841, 11.631], [0.465, 4.179, 5.603], [3.65, 2.209, 5.326], [5.138, 8.442, 12.434], [7.477, 9.987, 23.771], [2.229, 2.976, 23.788], [10.101, 8.382, 19.564], [2.229, 9.98, 23.776], [4.672, 6.473, 23.837], [1.04, 8.949, 16.094], [6.101, 2.976, 22.296], [9.916, 2.98, 23.834], [7.476, 2.983, 23.764], [0.856, 9.981, 22.304], [9.918, 6.483, 23.828], [4.727, 4.312, 18.615], [0.967, 6.994, 20.107], [6.034, 10.059, 20.247], [4.841, 8.284, 18.688], [2.905, 4.273, 19.779], [10.56, 3.104, 17.972], [2.229, 6.483, 23.786], [4.672, 2.971, 23.832], [0.858, 2.982, 22.313], [2.799, 8.245, 19.774], [6.349, 2.721, 20.232], [10.242, 4.731, 22.019], [5.249, 1.188, 19.322], [2.265, 8.228, 21.824], [10.096, 8.691, 17.581], [3.468, 10.301, 19.297], [4.735, 1.005, 17.361], [7.513, 8.23, 21.819], [3.946, 9.648, 17.16], [10.24, 8.232, 22.013], [1.175, 3.058, 20.153], [2.268, 4.733, 21.831], [8.771, 8.231, 23.401], [3.521, 1.223, 23.409], [6.943, 8.376, 19.5], [7.316, 8.721, 17.475], [7.515, 4.738, 21.815], [8.437, 1.374, 19.879], [4.672, 9.973, 23.835], [3.419, 6.302, 19.722], [9.918, 9.981, 23.827], [8.768, 1.231, 23.398], [7.512, 1.232, 21.813], [8.612, 9.699, 19.913], [3.672, 6.115, 16.56], [10.24, 1.234, 22.014], [4.985, 1.224, 22.013], [0.731, 7.115, 15.419], [2.272, 8.443, 17.839], [4.99, 4.727, 22.022], [3.521, 8.223, 23.41], [10.197, 1.123, 18.923], [4.816, 6.282, 18.2], [8.768, 4.731, 23.401], [1.667, 5.538, 16.283], [6.102, 9.977, 22.302], [3.602, 2.362, 19.723], [10.294, 5.032, 17.057], [9.568, 2.37, 16.514], [2.265, 1.236, 21.825], [4.989, 8.225, 22.019], [8.991, 3.316, 19.327], [7.478, 6.482, 23.78], [2.062, 4.364, 17.97], [0.859, 6.482, 22.31], [6.107, 6.477, 22.307], [3.524, 4.724, 23.415], [1.836, 1.144, 19.506], [6.156, 6.57, 20.149], [7.216, 1.126, 18.407], [1.104, 9.747, 20.189], [8.836, 6.736, 16.934], [5.245, 3.892, 15.326], [2.963, 4.415, 12.453], [6.663, 5.891, 17.449], [0.344, 2.176, 14.113], [8.62, 7.028, 19.224], [8.82, 4.663, 11.32], [8.897, 8.374, 13.233], [5.476, 5.945, 15.061], [3.792, 3.06, 16.65], [1.282, 1.067, 11.689], [2.214, 4.212, 15.024], [5.276, 6.703, 10.473], [1.786, 1.802, 17.647], [10.277, 10.071, 15.218], [8.779, 0.329, 16.747], [2.711, 9.946, 15.71], [7.222, 4.645, 19.427]]}, "notes_on_the_results": {"known_limit": "Where our DFT code holds a lanthanide's 4f shell in the core, it uses pslibrary's PAW files with an added f projector. That projector was set by agreement with VASP, so a repeat in VASP isn't wholly independent. "}, "run_times": ["melt and quench of 2 cells with the learned potential PET-MAD, 64 runs (162 atoms): 2,104 to 6,999 s each on 4 vCPUs (AMD EPYC, Intel Xeon).", "r²SCAN relaxation in our DFT code, 127 runs (162 atoms): 196 to 1,359 s each on 16 vCPUs (AMD EPYC, Intel Xeon).", "HSE06 single point in our DFT code, 4 runs (162 atoms): 490 to 1,117 s each on 16 vCPUs (AMD EPYC, Intel Xeon)."]}